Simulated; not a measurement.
{"material": "A free film of β (C2/m) Ga2O3 with (010) faces, 10 layers of cations thick, at its crystal's own lattice, with 3 × (NH3 taken up) on each face of the cell", "series": ["A free film of β (C2/m) Ga2O3 with (010) faces, 10 layers of cations thick, at its crystal's own lattice, with both faces ended alike. What changes is the ending.", "A free film of β (C2/m) Ga2O3 with (010) faces, 10 layers of cations thick, at its crystal's own lattice, with n × (NH3 taken up) on each face of the cell. What changes is the number n."], "method": "Plane-wave PAW DFT in VASP 6.6.1, with static nuclei and a 600 eV cutoff, on a neutral periodic film of Ga40O60H18N6 with 14 Å of vacuum and a dipole correction. It was cut from the crystal's r²SCAN+rVV10 structure (indexed on a cell of 12.246, 3.042 and 5.813 Å at 90.0°, 103.8° and 90.0°), with a face of 5.813 × 12.242 Å at 76.3°. Energies are on a 3×1 k-mesh that is shifted off Γ. There is no vibrational energy, substrate or electrode. The learned potential PET-MAD, with an electrostatic term of ours, relaxed 3209 arrangements of a face on 4 cuts of the crystal, with the inside held, and then 112 whole films. With its steps, r²SCAN+rVV10 relaxed 4 structures, and this is the lowest that keeps the phase. The others ended +0.00, +0.00 and +0.21 eV from it. No larger cell was searched, and no other phase unless the film fell into it. Every atom was free, with no symmetry. The other functionals' values are single points on that structure and on its crystal's. By our own marks, a film keeps its phase if at most a twentieth of its middle layers' bonds break, as few are new, and as vectors they lie within 0.35 Å of the crystal's on average. A bond that moves by over 1.2 Å counts as broken.", "known_errors": ["r²SCAN+rVV10's adsorption energies of water, with no vibrations, against 10 heats measured on oxides' powders: 39% off on average (our mark is 25%), and 10 are too large in size; the changes between them are 59% off (mark 50%), and 26 of 33 go the right way. This missed our marks.", "r²SCAN+rVV10's adsorption energies of water and ammonia, with no vibrations, against 6 from thermal desorption off single faces of TiO2 and MgO: 24% off on average (our mark is 25%), and 5 are too large in size; the changes between them are 40% off (mark 50%), and 6 of 6 go the right way. This met our marks.", "r²SCAN+rVV10's surface energies with water, against 7 measured on powders: 62% off on average (our mark is 25%), and 0 are too large in size; the changes between them are 92% off (mark 50%), and 13 of 17 go the right way. This missed our marks.", "The crystals' ionisation energies in HSE06, one-shot or self-consistent, against 9 from photoemission on oxides and GaN: 7% off on average (our mark is 10%), and 3 are too large in size; the changes between them are 71% off (mark 50%), and 24 of 27 go the right way. This missed our marks.", "A search with twice the effort, from another seed, found a lower form, by over 0.02 J/m², in 3 of 34 films with an ending or moved ions that keep their phase. The largest gain was 0.09 J/m², or 8% of their mean surface energy.", "The records give the forms so found, but a film with no such start may have missed as much.", "With hydrogen on the faces, the levels depend on which of several nearly tied arrangements is lowest. In 33 of our first 94 watered films with several forms, those within 0.1 eV of each other differed by over 0.5 eV in the vacuum's step, and by up to 1.9 eV, or 30% of an ionisation energy.", "In PBEsol, Quantum ESPRESSO's energies for each area differ from VASP's by 1.1% on average, in 82 of our bare films.", "On average over the 11 of our bare Ga2O3 films that had both, one-shot HSE06 differs from self-consistent HSE06 by 0.3% in the energy for each area, +0.09 eV (+1.2%) in the ionisation energy and +0.02 eV (+0.5%) in the gap."], "thickness_at_the_crystal's_density_nm": 1.52, "r²SCAN+rVV10_phase": "Of the 120 bonds that its middle has as cut, it has broken 0, and it has made 0 new. As vectors they lie 0.05 Å from the crystal's. The coordination there is 4.9. So it keeps its phase.", "energies": {"about": "The film's energy over that of its crystal and the gases, for the area of its two faces, so it's their mean. The cell takes up 6 NH3, as free molecules at 0 K.", "surface_energy_J_per_m2": {"r²SCAN+rVV10": 0.586, "r²SCAN": 0.484, "PBEsol": 0.313, "LDA": 0.227, "spread_as_percent_of_the_main_value": 61}, "the_compound's_usual_phase": "β (C2/m)", "the_film's_energy_over_that_phase's_crystal_and_the_gases_meV_per_cation": {"r²SCAN+rVV10": 126.4, "r²SCAN": 104.4, "PBEsol": 67.6, "LDA": 49.0}, "coverage": "4.34 × (NH3 taken up) per nm²", "energy_of_the_change_from_the_bare_film_eV": {"for": "each (NH3 taken up)", "r²SCAN+rVV10": -1.719, "r²SCAN": -1.501, "PBEsol": -1.508, "LDA": -2.001, "methods_agree_on_the_sign": "yes"}}, "r²SCAN+rVV10_stress": {"about": "The film's stress beyond its crystal's, as the mean of its two faces. It's positive where a face would shrink, and x is along the cell's first axis.", "surface_stress_N_per_m": {"xx": 0.21, "yy": -1.14, "xy": 0.49}}, "levels_eV": {"the_top's_vacuum_over_the_bottom's": {"r²SCAN+rVV10": 0.0, "r²SCAN": 0.0, "PBEsol": 0.0, "LDA": 0.0}}, "r²SCAN+rVV10_structure": {"about": "Coordinations are Hoppe's effective ones, with their weighted bond lengths. An anion's charge is Bader's, with its hydrogens'. A face's anions are those down to 1.2 Å under its outer layer of cations.", "space_group_within_0.05_A": "Pc", "its_cut_leaves_two_like_faces": true, "the_crystal": {"coordination": 4.9, "bond_A": 1.931, "bader_charge_e": 1.95, "anions": ["4 O on 3 cations at 1.89 Å, -1.30 e", "2 O on 4 cations at 2.01 Å, -1.30 e"]}, "layers_of_cations_from_the_top": {"coordination": [4.3, 4.7, 4.9, 4.9, 4.9, 4.9, 4.9, 4.9, 4.7, 4.3], "bond_A": [1.898, 1.927, 1.925, 1.931, 1.929, 1.929, 1.931, 1.925, 1.927, 1.898], "bader_charge_e": [1.87, 1.93, 1.96, 1.96, 1.96, 1.96, 1.96, 1.96, 1.93, 1.87]}, "spacings_between_them_A": [1.385, 1.602, 1.493, 1.538, 1.507, 1.538, 1.493, 1.602, 1.385], "their_changes_from_the_crystal's_percent": [-9.0, 5.3, -1.8, 1.1, -1.0, 1.1, -1.8, 5.3, -9.0], "each_face's_anions_and_any_foreign_ones_inside": {"top": ["2 NH2 on 2 cations at 1.98 Å, -0.47 e", "1 NH3 on 1 cation at 2.08 Å, +0.08 e", "2 O on 2 cations at 1.86 Å, -1.29 e", "2 O on 3 cations at 1.90 Å, -1.29 e", "1 OH on 1 cation at 1.93 Å, -0.71 e", "1 OH on 2 cations at 2.02 Å, -0.66 e"], "bottom": ["2 NH2 on 2 cations at 1.98 Å, -0.47 e", "1 NH3 on 1 cation at 2.08 Å, +0.08 e", "2 O on 2 cations at 1.86 Å, -1.29 e", "2 O on 3 cations at 1.90 Å, -1.29 e", "1 OH on 1 cation at 1.93 Å, -0.71 e", "1 OH on 2 cations at 2.02 Å, -0.66 e"]}, "cell_A": [[5.813, 0.0, 0.0], [2.898, 11.894, 0.0], [0.0, 0.0, 32.3]], "fractional_positions": {"H": "0.0667 0.8269 0.7825; 0.9636 0.1874 0.7778; 0.1090 0.4424 0.7712; 0.8964 0.5613 0.7696; 0.1723 0.9076 0.7486; 0.2592 0.7662 0.7450; 0.8008 0.0368 0.7369; 0.6503 0.2815 0.7315; 0.5441 0.0040 0.7232; 0.0439 0.5040 0.2768; 0.1501 0.7814 0.2685; 0.3005 0.5368 0.2631; 0.7591 0.2661 0.2550; 0.6721 0.4076 0.2514; 0.3962 0.0613 0.2304; 0.6088 0.9424 0.2288; 0.4631 0.6876 0.2222; 0.5665 0.3269 0.2175", "N": "0.1180 0.8337 0.7529; 0.0056 0.5008 0.7526; 0.7209 0.9961 0.7155; 0.2207 0.4961 0.2845; 0.5054 0.0008 0.2474; 0.6178 0.3337 0.2471", "O": "0.8980 0.1730 0.7517; 0.4168 0.6505 0.7177; 0.5899 0.3516 0.7160; 0.2545 0.0066 0.7129; 0.8740 0.6863 0.7100; 0.1341 0.3119 0.7094; 0.7621 0.5016 0.6666; 0.2356 0.4975 0.6660; 0.6008 0.8293 0.6652; 0.3939 0.1713 0.6633; 0.0670 0.8408 0.6610; 0.9254 0.1637 0.6606; 0.4446 0.6620 0.6206; 0.5552 0.3377 0.6192; 0.1074 0.3266 0.6177; 0.8922 0.6751 0.6172; 0.7382 0.9999 0.6162; 0.2583 0.0007 0.6161; 0.7595 0.4970 0.5717; 0.2402 0.5034 0.5716; 0.6088 0.8265 0.5704; 0.3891 0.1747 0.5701; 0.0582 0.8351 0.5689; 0.9399 0.1662 0.5686; 0.4444 0.6650 0.5254; 0.5565 0.3354 0.5245; 0.8892 0.6737 0.5237; 0.1100 0.3274 0.5236; 0.2596 0.9973 0.5226; 0.7397 0.0036 0.5225; 0.2396 0.5036 0.4775; 0.7596 0.4973 0.4774; 0.6100 0.8274 0.4764; 0.3892 0.1737 0.4763; 0.0565 0.8354 0.4755; 0.9444 0.1651 0.4746; 0.4399 0.6662 0.4314; 0.5582 0.3351 0.4311; 0.8890 0.6747 0.4299; 0.1087 0.3265 0.4296; 0.7402 0.0034 0.4284; 0.2594 0.9970 0.4283; 0.7582 0.5007 0.3839; 0.2381 0.4999 0.3838; 0.3921 0.1751 0.3828; 0.6073 0.8266 0.3823; 0.0550 0.8377 0.3808; 0.9445 0.1620 0.3794; 0.4252 0.6637 0.3394; 0.5669 0.3408 0.3390; 0.8937 0.6713 0.3367; 0.1006 0.3293 0.3348; 0.7354 0.9975 0.3340; 0.2619 0.0016 0.3334; 0.6339 0.8119 0.2906; 0.3739 0.1863 0.2900; 0.7543 0.5066 0.2871; 0.0897 0.8516 0.2840; 0.9166 0.1504 0.2823; 0.3977 0.6730 0.2483", "Ga": "0.8497 0.4176 0.7131; 0.1692 0.5853 0.7128; 0.1216 0.1595 0.7066; 0.8708 0.8379 0.7061; 0.6210 0.6630 0.6718; 0.3516 0.3368 0.6660; 0.2965 0.9217 0.6651; 0.6991 0.0820 0.6642; 0.7945 0.4128 0.6194; 0.2015 0.5892 0.6191; 0.8473 0.8380 0.6152; 0.1507 0.1614 0.6149; 0.6552 0.6589 0.5730; 0.3447 0.3419 0.5713; 0.2957 0.9103 0.5698; 0.7025 0.0904 0.5697; 0.2035 0.5913 0.5246; 0.7957 0.4101 0.5245; 0.8448 0.8411 0.5224; 0.1542 0.1595 0.5218; 0.6541 0.6595 0.4782; 0.3448 0.3411 0.4776; 0.2957 0.9101 0.4755; 0.7035 0.0913 0.4754; 0.2024 0.5904 0.4303; 0.7957 0.4103 0.4302; 0.8447 0.8419 0.4287; 0.1552 0.1589 0.4270; 0.6506 0.6614 0.3851; 0.3472 0.3380 0.3848; 0.7014 0.0892 0.3809; 0.2944 0.9128 0.3806; 0.1989 0.5820 0.3358; 0.7963 0.4217 0.3349; 0.8514 0.8368 0.3340; 0.1208 0.1630 0.3282; 0.3706 0.3379 0.2939; 0.6214 0.6595 0.2934; 0.6690 0.0853 0.2872; 0.3495 0.9176 0.2869"}}, "run_times": ["a crystal's r²SCAN+rVV10 relaxation in VASP, with steps from PET-MAD (10 atoms): 616 s on 16 vCPUs (AMD EPYC).", "a search of the faces with the learned potential PET-MAD, 12 runs (100 to 124 atoms): 266 to 1,600 s each on 16 vCPUs (AMD EPYC, Intel Xeon).", "a film's r²SCAN+rVV10 relaxation in VASP, with steps from PET-MAD, 13 runs (100 to 124 atoms): 1,239 to 4,015 s each on 32 vCPUs (AMD EPYC, Intel Xeon).", "relaxations with the learned potential PET-MAD, 6 runs (100 to 124 atoms): 37 to 71 s each on 8 vCPUs (AMD EPYC, Intel Xeon).", "a film's single points in VASP, in r²SCAN+rVV10, r²SCAN, PBEsol and the LDA, with Bader's charges by critic2, 2 runs (100 to 124 atoms): 3,242 to 4,867 s each on 32 vCPUs (AMD EPYC, Intel Xeon).", "a crystal's single points in VASP, in r²SCAN+rVV10, r²SCAN, PBEsol and the LDA, with Bader's charges by critic2 (10 atoms): 716 s on 8 vCPUs (AMD EPYC).", "a crystal's single points in VASP, in r²SCAN+rVV10, r²SCAN, PBEsol and the LDA, with Bader's charges by critic2 (10 atoms): 281 s on 16 vCPUs (Intel Xeon).", "a molecule's r²SCAN+rVV10 relaxation in VASP, and its single points in the other functionals (4 atoms): 344 s on 16 vCPUs (Intel Xeon).", "a crystal's one-shot HSE06 single point in VASP, after one in r²SCAN+rVV10, 2 runs (10 atoms): 464 to 1,780 s each on 16 vCPUs (AMD EPYC)."]}